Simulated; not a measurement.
{"conductor": "CuAl2 (θ phase)", "space_group": "I4/mcm (140)", "shape": "a free-standing (100) film with both faces ending in Al that, as cut, lies 1.09 Å above the next layer, of Al", "atoms_in_the_bare_cut's_repeat": "Al16Cu6", "cover_on_the_upper_face": "N", "nominal_thickness_nm_at_r²SCAN's_lattice": 1.1, "series": ["The (100) films of CuAl2 (θ phase) with both faces ending in Al that, as cut, lies 1.09 Å above the next layer, of Al, with N on the upper face", "Covers on the 1.10 nm (100) film of CuAl2 (θ phase) with both faces ending in Al that, as cut, lies 1.09 Å above the next layer, of Al"], "about": "The ballistic conductance counts the channels that are open along the current, with the atoms at rest. It's the most that this perfect periodic structure could pass, with ideal contacts, and isn't a resistivity: a real line conducts far less once it's longer than a mean free path, and roughness can scatter its surface's states most.", "method": "Plane-wave PAW DFT in VASP, in r²SCAN, PBEsol and RPBE, at 450 eV, with the datasets N, Al and Cu, about 13 Å of vacuum and no dipole correction. The structure is r²SCAN's, and in PBEsol and RPBE it's scaled evenly to that method's own bulk volume, without being relaxed again. The self-consistent run, which gives the work function, has a Gaussian smearing of 0.06 eV, and k-points that span 60 Å or more. In its fixed potential we took the bands and their slopes at 160 k-points in r²SCAN. Our own script then continued each level linearly across its cell of that mesh, found the chemical potential at 300 K, and averaged the number of open channels over the electrons' energies. The bulk's values are calculated likewise, along the same direction. The nominal thickness is that of a layer that holds the conductor's atoms at the bulk's mean volume for an atom. The adsorption energy is over the bare film and half of a molecule of N2, at 0 K and with no zero-point energy, so a negative one binds. 1 fΩ m² is 10⁻¹⁵ Ω m², and one quantum is 77.5 µS.", "structure_found_by": "It's a flat cut through the crystal. It keeps r²SCAN's bulk lattice along its plane, in the shortest repeat. PBEsol relaxed all its atoms, both as cut and from a shaken start with no symmetry. The shaken one ended no lower, to within 7 meV, so r²SCAN then relaxed the other. Longer repeats and other packings weren't searched, so it needn't be the lowest form, and a real film might reconstruct or break up. One N atom in each repeat was then set on the upper face at 7 places in turn, and the whole film was shaken and relaxed in PBEsol. Those ended up to 0.24 eV apart, and r²SCAN relaxed the lowest, in any symmetry that it nearly had and that cost it no energy. It did the same for the next that was over 0.02 eV higher, and this is the lower of the two. The last of those places is where it had ended on a film of another thickness. Other coverages and orders weren't tried. The cover has one atom in each repeat of the bare film, or 3.5 per nm². It's perfectly ordered, so it changes the bands but scatters nothing. Its atoms lie 4.8 Å apart, in rows that are 6.0 Å apart and run at 0° to [001] and 90° to [010]. r²SCAN's relaxation has 0.1 eV of smearing, and k-points that span 40 Å or more. With those it also tried a start with parallel moments and one with mixed signs. No moment of 0.1 μB stayed that lowers the cell by 3 meV, so the final runs start with no spin.", "tests": "Our sums gave free electrons' exact conductance within 1% in one, two and three dimensions, but they can miscount at a node or a small gap, usually upwards, unless the mesh there is very fine. Several metals' bulk conductances are within about 1% of those that a second code, our DFT code, gave by another method, and CoSi's and CuAl2's within 3%. A finer mesh moved most tested bulks' by at most about 1%. In seven films, of Cu, Ru, Mo, NiAl, MoP, CoSi and NbAs, a cutoff of 600 eV, 5 Å more vacuum, denser k-points or a finer mesh for the bands moved r²SCAN's conductance by at most 1.1%, its excess energy by 0.4% and its work function by 0.03 eV (0.7%). ", "lab_check": "The conductance hasn't been checked against measurements. The work functions missed our check, on 24 clean faces of ten elements, in films of 1.5 nm or more, against Derry, Kern and Worth's recommended values (as arXiv:1902.07811 quotes them). On average r²SCAN's were 0.28 eV (5.9%) off, PBEsol's 0.20 eV (4.2%) and RPBE's 0.41 eV (8.7%), mostly too low, where our mark was 5%. Their changes between faces were 38 to 43% off, against a mark of 35%, though about 89% had the right sign.", "doubts": ["Some of these results are doubtful; see the notes after them."], "results": {"r²SCAN": {"ballistic_conductance_along": {"[001]": {"in_quanta_of_2e2_over_h_per_nm_of_width": 5.74, "per_area_of_the_cross_section_per_fOhm_m2": 0.404, "the_bulk's_per_fOhm_m2": 1.11, "over_the_bulk's": 0.363, "over_the_bare_film's": 0.431, "quanta_with_the_chemical_potential_shifted_by_eV": {"-0.2": 7.48, "-0.1": 6.97, "+0.1": 6.5, "+0.2": 7.32}, "conductivity_over_the_bulk's_if_all_states_had_one_lifetime": 0.218}, "[010]": {"in_quanta_of_2e2_over_h_per_nm_of_width": 6.21, "per_area_of_the_cross_section_per_fOhm_m2": 0.438, "the_bulk's_per_fOhm_m2": 0.928, "over_the_bulk's": 0.472, "over_the_bare_film's": 0.533, "quanta_with_the_chemical_potential_shifted_by_eV": {"-0.2": 6.11, "-0.1": 5.81, "+0.1": 6.72, "+0.2": 6.94}, "conductivity_over_the_bulk's_if_all_states_had_one_lifetime": 0.274}}, "density_of_states_at_the_chemical_potential_per_eV_and_atom_of_the_conductor": 0.271, "the_bulk's_density_of_states": 0.309, "mean_of_the_two_faces'_work_functions_eV": 4.44, "adsorption_energy_eV_per_atom": -1.47}, "PBEsol": {"lengths_scaled_by": 1.0025, "ballistic_conductance_along": {"[001]": {"in_quanta_of_2e2_over_h_per_nm_of_width": 6.3, "per_area_of_the_cross_section_per_fOhm_m2": 0.443, "the_bulk's_per_fOhm_m2": 1.14, "over_the_bulk's": 0.387, "over_the_bare_film's": 0.437, "quanta_with_the_chemical_potential_shifted_by_eV": {"-0.2": 7.59, "-0.1": 7.27, "+0.1": 6.86, "+0.2": 7.72}, "conductivity_over_the_bulk's_if_all_states_had_one_lifetime": 0.236}, "[010]": {"in_quanta_of_2e2_over_h_per_nm_of_width": 6.43, "per_area_of_the_cross_section_per_fOhm_m2": 0.452, "the_bulk's_per_fOhm_m2": 0.954, "over_the_bulk's": 0.474, "over_the_bare_film's": 0.506, "quanta_with_the_chemical_potential_shifted_by_eV": {"-0.2": 6.23, "-0.1": 6.14, "+0.1": 6.91, "+0.2": 7.08}, "conductivity_over_the_bulk's_if_all_states_had_one_lifetime": 0.276}}, "density_of_states_at_the_chemical_potential_per_eV_and_atom_of_the_conductor": 0.29, "the_bulk's_density_of_states": 0.327, "mean_of_the_two_faces'_work_functions_eV": 4.4, "adsorption_energy_eV_per_atom": -1.27}, "RPBE": {"lengths_scaled_by": 1.0202, "ballistic_conductance_along": {"[001]": {"in_quanta_of_2e2_over_h_per_nm_of_width": 6.39, "per_area_of_the_cross_section_per_fOhm_m2": 0.441, "the_bulk's_per_fOhm_m2": 1.13, "over_the_bulk's": 0.391, "over_the_bare_film's": 0.441, "quanta_with_the_chemical_potential_shifted_by_eV": {"-0.2": 7.63, "-0.1": 7.42, "+0.1": 6.8, "+0.2": 7.88}, "conductivity_over_the_bulk's_if_all_states_had_one_lifetime": 0.245}, "[010]": {"in_quanta_of_2e2_over_h_per_nm_of_width": 6.32, "per_area_of_the_cross_section_per_fOhm_m2": 0.437, "the_bulk's_per_fOhm_m2": 0.943, "over_the_bulk's": 0.463, "over_the_bare_film's": 0.496, "quanta_with_the_chemical_potential_shifted_by_eV": {"-0.2": 6.36, "-0.1": 6.29, "+0.1": 6.73, "+0.2": 7.02}, "conductivity_over_the_bulk's_if_all_states_had_one_lifetime": 0.278}}, "density_of_states_at_the_chemical_potential_per_eV_and_atom_of_the_conductor": 0.286, "the_bulk's_density_of_states": 0.335, "mean_of_the_two_faces'_work_functions_eV": 4.29, "adsorption_energy_eV_per_atom": -0.91}}, "agreement_on_the_conductance_per_area": {"[001]": {"range_across_methods_as_percent_of_their_mean": 9, "it_is": "below the bulk's in every method"}, "[010]": {"range_across_methods_as_percent_of_their_mean": 3, "it_is": "below the bulk's in every method"}}, "inside_the_film": {"about": "In r²SCAN. The shares of the conductance along [001] weigh each state by its projections on the atoms' spheres, which favour d orbitals.", "layers": 11, "spacings_of_the_top_layers_in_the_bulk_and_here_A": [[1.089, 1.033], [0.954, 1.162], [0.954, 0.85]], "the_cover": {"atoms_per_nm2": 3.5, "height_over_the_conductor's_highest_atom_A": -1.24, "bonds_within_1.25_times_its_shortest_A": {"Al": [1.85, 1.88, 1.93, 1.99]}, "percent_of_the_conductance": 3.4}, "percent_of_the_conductance_by_layer_from_the_top": [["Al2", 4.1], ["Al2", 3.6], ["Cu2", 14.9], ["Al2", 5.4], ["Al2", 7.1], ["Cu2", 16.8], ["Al2", 7.6], ["Al2", 7.0], ["Cu2", 16.7], ["Al2", 7.5], ["Al2", 5.8]]}, "structure_in_r²SCAN": {"repeat_A": [[4.7938, 0.0, 0.0], [0.0, 5.995, 0.0]], "currents'_directions": {"[001]": [1.0, 0.0, 0.0], "[010]": [0.0, -1.0, 0.0]}, "atoms_A": [["Al", 4.854, 1.1, 7.653], ["Al", 2.462, 5.094, 7.635], ["Al", 2.448, 2.12, 8.463], ["Al", 4.869, 4.025, 8.451], ["Cu", 3.667, 6.065, 9.64], ["Cu", 6.062, 6.068, 9.651], ["Al", 2.461, 3.994, 10.458], ["Al", 4.868, 2.148, 10.46], ["Al", 4.866, 5.088, 11.618], ["Al", 2.464, 1.043, 11.624], ["Cu", 6.038, 3.063, 12.572], ["Cu", 3.662, 3.076, 12.502], ["Al", 4.843, 1.023, 13.478], ["Al", 2.363, 5.035, 13.532], ["Al", 2.495, 2.064, 14.481], ["Al", 4.798, 3.928, 14.742], ["Cu", 3.551, 5.992, 15.392], ["Cu", 5.948, 6.199, 15.531], ["Al", 2.298, 3.902, 16.48], ["Al", 4.203, 1.91, 16.767], ["Al", 4.723, 5.041, 17.469], ["Al", 2.398, 0.242, 17.845], ["N", 0.491, 3.406, 16.605]]}, "notes_on_the_results": {"doubts": ["An atom moved by 0.7 Å from the bare film, so this has partly rebuilt itself, and may no longer have the named faces or the crystal's packing."]}, "run_times": ["r²SCAN relaxation of a bulk crystal, in VASP, 4 runs (1 to 6 atoms): 12 to 274 s each on 16 vCPUs (AMD EPYC).", "r²SCAN bands of a bulk crystal, in VASP (6 atoms): 454 s on 32 vCPUs (AMD EPYC).", "PBEsol relaxation of a bulk crystal, in VASP, 4 runs (1 to 6 atoms): 6 to 126 s each on 16 vCPUs (AMD EPYC).", "PBEsol bands of a bulk crystal, in VASP (6 atoms): 163 s on 32 vCPUs (AMD EPYC).", "RPBE relaxation of a bulk crystal, in VASP, 4 runs (1 to 6 atoms): 6 to 134 s each on 16 vCPUs (AMD EPYC).", "RPBE bands of a bulk crystal, in VASP (6 atoms): 176 s on 32 vCPUs (Intel Xeon).", "PBEsol relaxation of a film, in VASP, 11 runs (22 to 23 atoms): 137 to 3,605 s each on 32 vCPUs (AMD EPYC, Intel Xeon).", "r²SCAN relaxation of a film, in VASP, 3 runs (22 to 23 atoms): 525 to 3,438 s each on 32 vCPUs (AMD EPYC, Intel Xeon).", "r²SCAN single point of a film, in VASP, 7 runs (22 to 23 atoms): 546 to 2,387 s each on 32 vCPUs (AMD EPYC, Intel Xeon).", "r²SCAN bands of a film, in VASP, 2 runs (22 to 23 atoms): 1,204 to 2,451 s each on 32 vCPUs (AMD EPYC).", "r²SCAN single point of a bulk crystal, in VASP, 2 runs (1 to 6 atoms): 20 to 670 s each on 16 vCPUs (AMD EPYC, Intel Xeon).", "PBEsol bands of a film, in VASP, 2 runs (22 to 23 atoms): 561 to 1,831 s each on 32 vCPUs (AMD EPYC, Intel Xeon).", "PBEsol single point of a bulk crystal, in VASP, 2 runs (1 to 6 atoms): 5 to 186 s each on 16 vCPUs (AMD EPYC, Intel Xeon).", "RPBE bands of a film, in VASP, 2 runs (22 to 23 atoms): 762 to 1,815 s each on 32 vCPUs (AMD EPYC).", "RPBE single point of a bulk crystal, in VASP, 2 runs (1 to 6 atoms): 37 to 221 s each on 16 vCPUs (AMD EPYC).", "PBEsol relaxation of a film, in VASP, which ended unfinished, 3 runs (23 atoms): 1,802 to 2,387 s each on 32 vCPUs (AMD EPYC, Intel Xeon).", "r²SCAN relaxation of a molecule, in VASP, 2 runs (2 atoms): 21 to 35 s each on 16 vCPUs (AMD EPYC).", "r²SCAN single point of a molecule, in VASP (2 atoms): 20 s on 16 vCPUs (AMD EPYC).", "PBEsol single point of a film, in VASP (22 atoms): 187 s on 32 vCPUs (AMD EPYC).", "PBEsol relaxation of a molecule, in VASP, 2 runs (2 atoms): 8 to 25 s each on 16 vCPUs (AMD EPYC, Intel Xeon).", "PBEsol single point of a molecule, in VASP (2 atoms): 11 s on 16 vCPUs (AMD EPYC).", "RPBE single point of a film, in VASP (22 atoms): 163 s on 32 vCPUs (AMD EPYC).", "RPBE relaxation of a molecule, in VASP, 2 runs (2 atoms): 7 to 18 s each on 16 vCPUs (AMD EPYC, Intel Xeon).", "RPBE single point of a molecule, in VASP (2 atoms): 19 s on 16 vCPUs (AMD EPYC)."]}